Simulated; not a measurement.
{"formula": "Ta4W3", "space_group": "I4/mmm", "property": "relaxed structure and formation energy", "method": {"name": "r²SCAN", "program": "dft", "known_error": "On alloys and other crystals with few anions or none in our tests, it missed measured formation enthalpies by 0.05 eV per atom and volumes by 1.5% on average. Its competing phases and elements may have used one too. Put on one zero, their energies agreed within 0.13 meV per atom in nine of ten, but about one magnetic run in fifty ended in another state."}, "notes": ["A learned potential took the relaxation's first steps, and DFT finished it. No distortion of lower symmetry was looked for, except any that an order of spins or orbitals brings, so the crystal may be unstable against one.", "The values with spin–orbit coupling rest on a further run, with no atom moved. All the others leave it out.", "The hull is built from a list of measured and predicted phases of these elements, in the same method. Most of those were relaxed by a learned potential and then loosely by DFT, which in a few left the potential's cell as it was.", "In our tests the cohesive energies of 22 transition metals missed by 0.4 eV per atom on average, and a compound carries its elements' errors in proportion.", "The states at the Fermi level are averaged over about 0.1 eV.", "A label such as Ta1 counts that element's sites, in the structure's order.", "The formation energy is relative to bcc Ta and bcc W."], "values": {"formation_energy_eV_per_atom": -0.075, "energy_above_hull_meV_per_atom": 20, "cohesive_energy_eV_per_atom": 8.04, "band_gap_eV": 0.0, "states_at_fermi_level_per_eV_per_atom": 0.82, "unenhanced_sommerfeld_coefficient_mJ_per_K2_per_mol_of_atoms": 1.92, "density_g_per_cm3": 17.78, "volume_Å3_per_atom": 17.01, "magnetic_order": "none", "formation_energy_with_spin_orbit_eV_per_atom": -0.072, "band_gap_with_spin_orbit_eV": 0.0, "states_at_fermi_level_with_spin_orbit_per_eV_per_atom": 0.84, "dimensions_of_bonding": 3, "is_polar": false, "nearest_neighbours_Å": {"W–W": 2.75, "Ta–W": 2.78}, "neighbours": {"Ta1": "6 W (4 at 2.80, 1 at 3.16 and 1 at 3.33 Å) and 8 Ta (4 at 2.87 and 4 at 3.22 Å)", "Ta2": "5 W (4 at 2.78 and 1 at 3.37 Å) and 9 Ta (4 at 2.87, 1 at 3.19 and 4 at 3.22 Å)", "W1": "10 Ta (8 at 2.78 and 2 at 3.33 Å) and 4 W at 3.22 Å", "W2": "8 W (4 at 2.75 and 4 at 3.22 Å) and 6 Ta (4 at 2.80, 1 at 3.16 and 1 at 3.37 Å)"}, "lowest_mixture_of_other_formulas": [{"formula": "TaW", "space_group": "Imma", "share_of_atoms": 0.571, "formation_energy_eV_per_atom": -0.107, "structure_is_from": "OQMD"}, {"formula": "Ta2W", "space_group": "I4/mmm", "share_of_atoms": 0.429, "formation_energy_eV_per_atom": -0.079, "structure_is_from": "Alexandria"}], "energy_above_that_mixture_meV_per_atom": 20}, "structure": {"cell": {"a": 3.223, "c": 22.924}, "sites": [["Ta", "4e", 0, 0, 0.1454], ["Ta", "4e", 0, 0, 0.4304], ["W", "2a", 0, 0, 0], ["W", "4e", 0, 0, 0.2834]], "relaxed_in": "r²SCAN", "before_relaxation": {"source": "a calculated one from the Alexandria database", "space_group": "I4/mmm", "cell": {"a": 3.237, "c": 22.994}, "sites": [["Ta", "4e", 0, 0, 0.1451], ["Ta", "4e", 0, 0, 0.4302], ["W", "2a", 0, 0, 0], ["W", "4e", 0, 0, 0.2837]]}}, "notes_on_the_results": {"notes": ["Another structure of this formula, one from Alexandria in space group Cm, lies 5 meV per atom below the crystal, which counts as a tie, and has nearly the same volume.", "No lower state came from starting with parallel or opposed spins."]}, "run_times": {"relaxation_and_ground_state": ["The learned potential PET-MAD, first guess at the structure, which DFT may not use (7 atoms): 9 s on 4 vCPUs (Intel Xeon).", "r²SCAN single point, 9 runs: from 6 s (7 atoms, 392 k-points, light settings) to 24 s (14 atoms, 128 k-points, spin-polarised, light settings) on 4 vCPUs (AMD EPYC), summing to 97 s.", "r²SCAN single point (14 atoms, 196 k-points, spin-polarised, light settings): 13 s on 16 vCPUs (AMD EPYC).", "r²SCAN relaxation (7 atoms, 324 k-points, 5 steps): 11 s on 4 vCPUs (AMD EPYC).", "r²SCAN single point with band energies (7 atoms, 400 k-points, bands at 157 k-points): 11 s on 4 vCPUs (AMD EPYC).", "r²SCAN single point with density of states (7 atoms, 243 k-points, 1,944-point k-mesh for the density of states): 14 s on 4 vCPUs (AMD EPYC).", "r²SCAN+SOC single point with density of states (7 atoms, 243 k-points, 1,944-point k-mesh for the density of states): 16 s on 16 vCPUs (AMD EPYC).", "Together these used 17 vCPU-minutes."]}}